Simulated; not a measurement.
{"material": "amorphous Lu₂O₃ on Si", "family": "amorphous insulators on silicon, germanium and other cubic channels", "design": {"channel": "Si", "host": "Lu", "guest": null, "share": 0.5, "nitrogen": 0}, "what": "one periodic stack of amorphous Lu₂O₃ and Si(001), with two interfaces", "formula": "Lu44O82Si88", "method": "A stack is periodic, with two abrupt interfaces on Si(001), and has no native oxide, interlayer, hydrogen or fixed charge. The insulator has just enough extra anions to take the electrons of the faces' cut bonds. The insulator was melted and quenched between the faces by the learned potential PET-MAD, with every mass set to 25 u, under restraints that keep the channel whole, its back bonds free of anions, the anions apart and the film unpolarised. Then r²SCAN relaxed it for up to about eight steps at one k-point, with the channel's inner planes held, and lined up the two sides by the potentials at their atoms. The insulator's edges are medians over 6 cells of the glass alone, which PET-MAD quenched and r²SCAN relaxed. They are from PBE0 with 1/ε∞ of exact exchange, in one snapshot of PET-MAD's zero-point and 300 K vibrations. The channel's edges are HSE06's at r²SCAN's lattice, with the valence edge raised as spin–orbit coupling raises r²SCAN's. The code is our DFT code, but for the channel's lattice and spin–orbit shift and the glass's ε∞, which are VASP's.", "check_against_measurements": {"summary": "This method failed its check, against internal photoemission from one group on 12 channels and photoemission from seven groups on silicon. Between channels, a change in the insulator's conduction edge over the channel's valence edge was 0.68 eV off (root mean square), where 0.5 was allowed and predicting no change gives 0.70. A change of insulator was 0.69 eV off for electrons, against 0.64, and 0.87 for holes, against 0.92. Without silica, both were about twice as far off as predicting no change. Against internal photoemission, the conduction edges of insulators other than silica lay 0.5 eV too low on silicon, on average, and 0.5 eV too high on germanium. Barriers for holes were 0.7 eV too high on average, and Al₂O₃'s and HfO₂'s on silicon 0.9 to 2.3 eV too high. Nine of the alloy channels weren't compared, SiGe among them. The channel's gap, which the barrier for electrons subtracts, is unchecked, as are the density, the permittivity and the bonds.", "properties": {}}, "caveats": ["The potential feels no long-range field, and it sets where the ions near the interface end up, and so the interface's dipole. Melting eight pairs again in r²SCAN moved their mean barriers by up to 0.7 eV, and the standard errors leave that out.", "A stack has a gap if r²SCAN gives it over 0.3 eV at its one k-point. The others are averaged in, and the mean is unsound if they are the majority.", "By our own rule, a cell is partly crystallised if its cations' strongest Bragg peak is over half a perfect crystal's. Glassy ones have 0.15 to 0.4 of it, and some lie between.", "The hybrid's gaps of these glasses can miss those of real films by about 2 eV either way. Silica's is 9.9 eV against a measured 8.9 (Afanas'ev and Stesmans, 2000)."], "against_photoemission": "In this design's mean, the insulator's conduction edge over the channel's valence edge is 0.21 eV below one group's measured value, and the barrier for holes is 0.30 eV above what follows from that group's gap of the insulator.", "this_stack": {"electron_barrier_ev": 2.381, "hole_barrier_ev": 1.997, "r2scan_gap_at_one_k_point_ev": 1.154}, "mean_of_all_stacks": {"electron_barrier_ev": 1.777, "hole_barrier_ev": 2.6, "percent_with_a_gap": 90.0}, "partly_crystallised": false, "strongest_bragg_peak_of_the_cations": 0.423, "mean_atom_of_the_channel_faces": {"bonds_to_insulator_anions": 2.0, "bonds_to_insulator_cations": 0.0, "bonds_along_the_face": 0.0, "share_with_under_four_bonds": 0.0}, "largest_force_left_ev_angstrom": 0.198, "quench_ps": 14.4, "structure_from_learned_potential": {"lattice_angstrom": [[10.88, 0.0, 0.0], [0.0, 10.88, 0.0], [0.0, 0.0, 29.701]], "sites_fractional": [["Si", 0.9708, 0.9707, 0.4609], ["Si", 0.2643, 0.2704, 0.4583], ["Si", 0.0268, 0.5124, 0.4503], ["Si", 0.2221, 0.7268, 0.4603], ["Si", 0.5161, 0.0333, 0.4608], ["Si", 0.7306, 0.2327, 0.4628], ["Si", 0.4833, 0.4677, 0.4631], ["Si", 0.7557, 0.7763, 0.4575], ["Si", 0.1363, 0.3762, 0.407], ["Si", 0.3738, 0.1299, 0.4126], ["Si", 0.1164, 0.8681, 0.4134], ["Si", 0.3767, 0.6216, 0.4178], ["Si", 0.6241, 0.37, 0.4146], ["Si", 0.8726, 0.1234, 0.4158], ["Si", 0.6187, 0.8859, 0.413], ["Si", 0.8698, 0.627, 0.4145], ["Si", 0.9993, 0.2473, 0.3676], ["Si", 0.2471, 0.9981, 0.3683], ["Si", 0.9949, 0.7468, 0.3661], ["Si", 0.259, 0.5054, 0.3652], ["Si", 0.5, 0.2504, 0.3662], ["Si", 0.7496, 0.003, 0.3667], ["Si", 0.4983, 0.7497, 0.3691], ["Si", 0.7477, 0.4991, 0.3683], ["Si", 0.125, 0.125, 0.3205], ["Si", 0.375, 0.375, 0.3205], ["Si", 0.125, 0.625, 0.3205], ["Si", 0.375, 0.875, 0.3205], ["Si", 0.625, 0.125, 0.3205], ["Si", 0.875, 0.375, 0.3205], ["Si", 0.625, 0.625, 0.3205], ["Si", 0.875, 0.875, 0.3205], ["Si", 0.0, 0.0, 0.2747], ["Si", 0.25, 0.25, 0.2747], ["Si", 0.0, 0.5, 0.2747], ["Si", 0.25, 0.75, 0.2747], ["Si", 0.5, 0.0, 0.2747], ["Si", 0.75, 0.25, 0.2747], ["Si", 0.5, 0.5, 0.2747], ["Si", 0.75, 0.75, 0.2747], ["Si", 0.125, 0.375, 0.2289], ["Si", 0.375, 0.125, 0.2289], ["Si", 0.125, 0.875, 0.2289], ["Si", 0.375, 0.625, 0.2289], ["Si", 0.625, 0.375, 0.2289], ["Si", 0.875, 0.125, 0.2289], ["Si", 0.625, 0.875, 0.2289], ["Si", 0.875, 0.625, 0.2289], ["Si", 0.0, 0.25, 0.1831], ["Si", 0.25, 0.0, 0.1831], ["Si", 0.0, 0.75, 0.1831], ["Si", 0.25, 0.5, 0.1831], ["Si", 0.5, 0.25, 0.1831], ["Si", 0.75, 0.0, 0.1831], ["Si", 0.5, 0.75, 0.1831], ["Si", 0.75, 0.5, 0.1831], ["Si", 0.125, 0.125, 0.1374], ["Si", 0.375, 0.375, 0.1374], ["Si", 0.125, 0.625, 0.1374], ["Si", 0.375, 0.875, 0.1374], ["Si", 0.625, 0.125, 0.1374], ["Si", 0.875, 0.375, 0.1374], ["Si", 0.625, 0.625, 0.1374], ["Si", 0.875, 0.875, 0.1374], ["Si", 0.9907, 0.008, 0.0917], ["Si", 0.2534, 0.249, 0.0925], ["Si", 0.9987, 0.5014, 0.0886], ["Si", 0.2471, 0.7529, 0.0912], ["Si", 0.5013, 0.998, 0.0904], ["Si", 0.7504, 0.2493, 0.0888], ["Si", 0.5021, 0.499, 0.0929], ["Si", 0.7555, 0.7426, 0.091], ["Si", 0.1405, 0.3814, 0.0468], ["Si", 0.3703, 0.121, 0.0445], ["Si", 0.1105, 0.8774, 0.0485], ["Si", 0.3849, 0.632, 0.049], ["Si", 0.6225, 0.3767, 0.0442], ["Si", 0.8739, 0.1291, 0.0391], ["Si", 0.6334, 0.8711, 0.0471], ["Si", 0.8693, 0.6192, 0.0382], ["Si", 0.0269, 0.252, 0.001], ["Si", 0.2062, 0.0225, 0.0034], ["Si", 0.9866, 0.7665, 0.9973], ["Si", 0.2916, 0.4912, 0.0021], ["Si", 0.482, 0.2643, 0.0004], ["Si", 0.7684, 0.9676, 0.9967], ["Si", 0.516, 0.7419, 0.0008], ["Si", 0.7077, 0.5195, 0.992], ["Lu", 0.3965, 0.3957, 0.5618], ["O", 0.1992, 0.2035, 0.5007], ["Lu", 0.6103, 0.1562, 0.8645], ["O", 0.4399, 0.2412, 0.7126], ["O", 0.8864, 0.62, 0.5593], ["O", 0.3086, 0.6567, 0.6746], ["Lu", 0.2375, 0.2425, 0.7172], ["Lu", 0.0915, 0.8253, 0.8279], ["O", 0.6613, 0.7436, 0.8858], ["O", 0.1057, 0.091, 0.8187], ["O", 0.8782, 0.8663, 0.9778], ["O", 0.9543, 0.8714, 0.5927], ["O", 0.9765, 0.9457, 0.8799], ["O", 0.0624, 0.886, 0.7599], ["O", 0.3692, 0.5991, 0.5789], ["Lu", 0.8963, 0.5477, 0.8206], ["O", 0.2607, 0.7479, 0.7886], ["O", 0.1497, 0.8629, 0.656], ["Lu", 0.9965, 0.7389, 0.6418], ["O", 0.2261, 0.4339, 0.7011], ["O", 0.7318, 0.985, 0.845], ["Lu", 0.8713, 0.3417, 0.9059], ["O", 0.5849, 0.6281, 0.6956], ["O", 0.4231, 0.6623, 0.8708], ["O", 0.6905, 0.9841, 0.9507], ["O", 0.918, 0.7407, 0.8119], ["O", 0.9411, 0.3841, 0.5753], ["Lu", 0.2358, 0.509, 0.6321], ["Lu", 0.0299, 0.0633, 0.7332], ["Lu", 0.0521, 0.4906, 0.7279], ["O", 0.2019, 0.4016, 0.5732], ["Lu", 0.3007, 0.0533, 0.8084], ["O", 0.0709, 0.7151, 0.9569], ["O", 0.2462, 0.9853, 0.5822], ["Lu", 0.3618, 0.3272, 0.9053], ["Lu", 0.2256, 0.8099, 0.7204], ["O", 0.628, 0.1268, 0.4759], ["O", 0.4802, 0.9873, 0.7834], ["Lu", 0.5213, 0.0351, 0.581], ["O", 0.6554, 0.6599, 0.5911], ["O", 0.7141, 0.4023, 0.6237], ["O", 0.1209, 0.6166, 0.4769], ["Lu", 0.5114, 0.69, 0.5455], ["Lu", 0.106, 0.3062, 0.8213], ["O", 0.3132, 0.1471, 0.8985], ["O", 0.8938, 0.3253, 0.82], ["O", 0.6043, 0.6299, 0.9797], ["O", 0.2585, 0.0385, 0.7354], ["O", 0.9529, 0.4712, 0.6664], ["O", 0.6787, 0.7387, 0.5021], ["O", 0.7762, 0.184, 0.8924], ["Lu", 0.9411, 0.2874, 0.6406], ["O", 0.4391, 0.5161, 0.7755], ["O", 0.4722, 0.8401, 0.5882], ["O", 0.3699, 0.3698, 0.4796], ["O", 0.0943, 0.5034, 0.7987], ["Lu", 0.6362, 0.5942, 0.7685], ["O", 0.2491, 0.9114, 0.867], ["Lu", 0.7967, 0.2753, 0.756], ["O", 0.158, 0.6716, 0.8722], ["Lu", 0.2793, 0.5791, 0.8221], ["Lu", 0.6808, 0.9791, 0.7753], ["O", 0.27, 0.5611, 0.9546], ["O", 0.9294, 0.9507, 0.686], ["O", 0.5167, 0.2038, 0.9518], ["O", 0.3014, 0.252, 0.7928], ["O", 0.7196, 0.4587, 0.9421], ["Lu", 0.7937, 0.8776, 0.899], ["O", 0.4469, 0.8146, 0.9601], ["Lu", 0.5623, 0.2864, 0.6483], ["O", 0.8649, 0.8695, 0.4796], ["O", 0.3808, 0.3731, 0.9831], ["O", 0.6425, 0.1901, 0.7929], ["O", 0.447, 0.0032, 0.5081], ["O", 0.64, 0.7827, 0.7864], ["O", 0.8586, 0.0832, 0.7697], ["O", 0.419, 0.419, 0.6383], ["O", 0.692, 0.9339, 0.5987], ["O", 0.5085, 0.3371, 0.8607], ["O", 0.1156, 0.1337, 0.9809], ["Lu", 0.7617, 0.5331, 0.6767], ["O", 0.0578, 0.6828, 0.7111], ["Lu", 0.2968, 0.7908, 0.6154], ["Lu", 0.2774, 0.7623, 0.918], ["O", 0.9422, 0.1429, 0.5909], ["Lu", 0.7628, 0.4679, 0.5599], ["Lu", 0.2406, 0.9984, 0.5143], ["O", 0.5413, 0.4981, 0.5133], ["Lu", 0.493, 0.3203, 0.7804], ["O", 0.7863, 0.2876, 0.5093], ["Lu", 0.4605, 0.0267, 0.7084], ["Lu", 0.1358, 0.0607, 0.9004], ["Lu", 0.7678, 0.028, 0.657], ["Lu", 0.9022, 0.1071, 0.8416], ["O", 0.246, 0.9541, 0.9562], ["O", 0.0986, 0.1677, 0.6681], ["O", 0.6439, 0.4011, 0.7315], ["O", 0.8083, 0.724, 0.6683], ["Lu", 0.521, 0.8244, 0.8415], ["O", 0.0498, 0.2803, 0.7477], ["O", 0.9896, 0.3539, 0.9638], ["Lu", 0.4417, 0.0183, 0.9408], ["O", 0.131, 0.6505, 0.6019], ["O", 0.4079, 0.8678, 0.6755], ["O", 0.9925, 0.4235, 0.4917], ["Lu", 0.0733, 0.0134, 0.6191], ["Lu", 0.9799, 0.2363, 0.5295], ["Lu", 0.0955, 0.5358, 0.9175], ["O", 0.5606, 0.0922, 0.6485], ["O", 0.925, 0.5227, 0.8892], ["Lu", 0.4219, 0.5221, 0.7019], ["O", 0.8378, 0.5661, 0.7473], ["O", 0.6961, 0.521, 0.8308], ["Lu", 0.7986, 0.7957, 0.5617], ["O", 0.5029, 0.9925, 0.878], ["O", 0.6552, 0.9354, 0.7049], ["O", 0.2709, 0.8003, 0.5037], ["O", 0.2177, 0.4205, 0.8735], ["O", 0.5007, 0.2373, 0.579], ["Lu", 0.9042, 0.7749, 0.7391], ["Lu", 0.6052, 0.5624, 0.8894], ["Lu", 0.0592, 0.5321, 0.5501], ["O", 0.0286, 0.2231, 0.8855], ["O", 0.035, 0.0296, 0.5049], ["O", 0.802, 0.2107, 0.6843], ["Lu", 0.5967, 0.7884, 0.6511]]}, "structure_after_r2scan": {"lattice_angstrom": [[10.88, 0.0, 0.0], [0.0, 10.88, 0.0], [0.0, 0.0, 29.701]], "sites_fractional": [["Si", 0.9718, 0.9724, 0.4593], ["Si", 0.2649, 0.2734, 0.4575], ["Si", 0.0257, 0.5133, 0.4487], ["Si", 0.2218, 0.7281, 0.4594], ["Si", 0.5156, 0.0347, 0.4584], ["Si", 0.7306, 0.2316, 0.4612], ["Si", 0.4842, 0.47, 0.4617], ["Si", 0.7582, 0.7763, 0.4548], ["Si", 0.1362, 0.3775, 0.4062], ["Si", 0.3737, 0.1327, 0.4114], ["Si", 0.1171, 0.8687, 0.4124], ["Si", 0.3774, 0.6236, 0.4176], ["Si", 0.6246, 0.3709, 0.4138], ["Si", 0.8734, 0.1242, 0.4146], ["Si", 0.619, 0.8862, 0.4118], ["Si", 0.8708, 0.6279, 0.4128], ["Si", 0.0, 0.2481, 0.3669], ["Si", 0.2477, 0.9987, 0.3678], ["Si", 0.9959, 0.7477, 0.3651], ["Si", 0.2598, 0.5065, 0.3648], ["Si", 0.501, 0.2515, 0.3653], ["Si", 0.75, 0.0034, 0.3659], ["Si", 0.4986, 0.7499, 0.3683], ["Si", 0.7481, 0.4991, 0.3674], ["Si", 0.125, 0.125, 0.3205], ["Si", 0.375, 0.375, 0.3205], ["Si", 0.125, 0.625, 0.3205], ["Si", 0.375, 0.875, 0.3205], ["Si", 0.625, 0.125, 0.3205], ["Si", 0.875, 0.375, 0.3205], ["Si", 0.625, 0.625, 0.3205], ["Si", 0.875, 0.875, 0.3205], ["Si", 0.0, 0.0, 0.2747], ["Si", 0.25, 0.25, 0.2747], ["Si", 0.0, 0.5, 0.2747], ["Si", 0.25, 0.75, 0.2747], ["Si", 0.5, 0.0, 0.2747], ["Si", 0.75, 0.25, 0.2747], ["Si", 0.5, 0.5, 0.2747], ["Si", 0.75, 0.75, 0.2747], ["Si", 0.125, 0.375, 0.2289], ["Si", 0.375, 0.125, 0.2289], ["Si", 0.125, 0.875, 0.2289], ["Si", 0.375, 0.625, 0.2289], ["Si", 0.625, 0.375, 0.2289], ["Si", 0.875, 0.125, 0.2289], ["Si", 0.625, 0.875, 0.2289], ["Si", 0.875, 0.625, 0.2289], ["Si", 0.0, 0.25, 0.1831], ["Si", 0.25, 0.0, 0.1831], ["Si", 0.0, 0.75, 0.1831], ["Si", 0.25, 0.5, 0.1831], ["Si", 0.5, 0.25, 0.1831], ["Si", 0.75, 0.0, 0.1831], ["Si", 0.5, 0.75, 0.1831], ["Si", 0.75, 0.5, 0.1831], ["Si", 0.125, 0.125, 0.1374], ["Si", 0.375, 0.375, 0.1374], ["Si", 0.125, 0.625, 0.1374], ["Si", 0.375, 0.875, 0.1374], ["Si", 0.625, 0.125, 0.1374], ["Si", 0.875, 0.375, 0.1374], ["Si", 0.625, 0.625, 0.1374], ["Si", 0.875, 0.875, 0.1374], ["Si", 0.0007, 0.9985, 0.0925], ["Si", 0.2499, 0.2517, 0.0928], ["Si", 0.9975, 0.5013, 0.0887], ["Si", 0.248, 0.7527, 0.0909], ["Si", 0.4993, 0.9998, 0.0912], ["Si", 0.7494, 0.2501, 0.09], ["Si", 0.5051, 0.496, 0.0929], ["Si", 0.7549, 0.7417, 0.0923], ["Si", 0.1316, 0.3769, 0.0458], ["Si", 0.3695, 0.1249, 0.0455], ["Si", 0.1189, 0.8749, 0.0439], ["Si", 0.3822, 0.6258, 0.0504], ["Si", 0.6236, 0.3743, 0.0423], ["Si", 0.8781, 0.1226, 0.0467], ["Si", 0.6281, 0.8678, 0.0499], ["Si", 0.868, 0.6215, 0.0392], ["Si", 0.0181, 0.2366, 0.0034], ["Si", 0.2183, 0.0253, 0.9996], ["Si", 0.9769, 0.771, 0.9964], ["Si", 0.2816, 0.4887, 0.0041], ["Si", 0.4726, 0.2705, 0.9995], ["Si", 0.7692, 0.9733, 0.0056], ["Si", 0.5154, 0.7342, 0.0032], ["Si", 0.7129, 0.5191, 0.992], ["Lu", 0.4045, 0.4039, 0.5611], ["O", 0.1973, 0.2053, 0.4988], ["Lu", 0.606, 0.1525, 0.8542], ["O", 0.4453, 0.2451, 0.7077], ["O", 0.8949, 0.6253, 0.5598], ["O", 0.3151, 0.6664, 0.6705], ["Lu", 0.2462, 0.2574, 0.7114], ["Lu", 0.0944, 0.8348, 0.8218], ["O", 0.6975, 0.7798, 0.8894], ["O", 0.1009, 0.1156, 0.8074], ["O", 0.8731, 0.88, 0.9812], ["O", 0.9553, 0.8741, 0.5923], ["O", 0.9817, 0.9663, 0.875], ["O", 0.0683, 0.9044, 0.7557], ["O", 0.3796, 0.6046, 0.5771], ["Lu", 0.9034, 0.5479, 0.8181], ["O", 0.2585, 0.7557, 0.7837], ["O", 0.1504, 0.8624, 0.6521], ["Lu", 0.002, 0.7287, 0.6371], ["O", 0.2353, 0.449, 0.7002], ["O", 0.7289, 0.9884, 0.8368], ["Lu", 0.8701, 0.3393, 0.9034], ["O", 0.5935, 0.6447, 0.6932], ["O", 0.458, 0.6956, 0.8643], ["O", 0.6916, 0.0123, 0.9609], ["O", 0.934, 0.7354, 0.8026], ["O", 0.9444, 0.3852, 0.5729], ["Lu", 0.2401, 0.5154, 0.6304], ["Lu", 0.0389, 0.0844, 0.7301], ["Lu", 0.0573, 0.5034, 0.7256], ["O", 0.2084, 0.4051, 0.5715], ["Lu", 0.3009, 0.0756, 0.8044], ["O", 0.0366, 0.7209, 0.9514], ["O", 0.2446, 0.9913, 0.5802], ["Lu", 0.3714, 0.3295, 0.8983], ["Lu", 0.2314, 0.8223, 0.7161], ["O", 0.6288, 0.1253, 0.4744], ["O", 0.496, 0.0135, 0.7867], ["Lu", 0.5297, 0.046, 0.5766], ["O", 0.6642, 0.6764, 0.5901], ["O", 0.7142, 0.4207, 0.6195], ["O", 0.1211, 0.6165, 0.475], ["Lu", 0.5197, 0.6985, 0.5449], ["Lu", 0.1235, 0.3206, 0.8209], ["O", 0.2878, 0.1823, 0.8712], ["O", 0.8967, 0.3312, 0.8179], ["O", 0.6081, 0.6299, 0.98], ["O", 0.268, 0.0496, 0.7307], ["O", 0.9698, 0.4948, 0.6587], ["O", 0.6846, 0.7337, 0.4992], ["O", 0.7731, 0.1702, 0.8886], ["Lu", 0.9562, 0.3002, 0.6396], ["O", 0.4514, 0.5311, 0.7731], ["O", 0.4773, 0.8515, 0.5858], ["O", 0.3705, 0.3731, 0.4781], ["O", 0.1065, 0.5138, 0.7969], ["Lu", 0.6449, 0.6042, 0.7656], ["O", 0.2455, 0.9405, 0.8569], ["Lu", 0.8078, 0.3033, 0.7496], ["O", 0.1882, 0.7016, 0.8702], ["Lu", 0.2931, 0.5915, 0.8167], ["Lu", 0.6941, 0.0054, 0.7652], ["O", 0.2479, 0.5653, 0.9604], ["O", 0.9351, 0.9751, 0.6822], ["O", 0.4979, 0.2103, 0.9498], ["O", 0.3006, 0.2751, 0.7835], ["O", 0.7278, 0.4695, 0.9407], ["Lu", 0.8021, 0.9381, 0.9018], ["O", 0.4522, 0.81, 0.9623], ["Lu", 0.5725, 0.2962, 0.6474], ["O", 0.8658, 0.8707, 0.4773], ["O", 0.3727, 0.3774, 0.9825], ["O", 0.6549, 0.2083, 0.7855], ["O", 0.4443, 0.0047, 0.5051], ["O", 0.6698, 0.7974, 0.7763], ["O", 0.8645, 0.1028, 0.7631], ["O", 0.4235, 0.425, 0.6366], ["O", 0.7002, 0.9507, 0.5911], ["O", 0.5108, 0.3264, 0.8518], ["O", 0.1154, 0.1297, 0.9799], ["Lu", 0.7672, 0.5425, 0.6727], ["O", 0.0588, 0.6962, 0.7087], ["Lu", 0.3014, 0.7964, 0.6117], ["Lu", 0.3245, 0.8092, 0.9005], ["O", 0.9332, 0.1463, 0.5925], ["Lu", 0.7685, 0.475, 0.5566], ["Lu", 0.2394, 0.0015, 0.5134], ["O", 0.545, 0.5027, 0.5109], ["Lu", 0.4976, 0.3298, 0.774], ["O", 0.787, 0.2857, 0.5076], ["Lu", 0.4649, 0.0381, 0.7043], ["Lu", 0.1409, 0.077, 0.8975], ["Lu", 0.7807, 0.049, 0.6477], ["Lu", 0.9104, 0.1274, 0.8328], ["O", 0.2767, 0.9821, 0.9509], ["O", 0.1089, 0.1795, 0.6635], ["O", 0.6323, 0.4141, 0.7227], ["O", 0.8171, 0.7324, 0.6689], ["Lu", 0.5727, 0.85, 0.8356], ["O", 0.0429, 0.3005, 0.7397], ["O", 0.9441, 0.3169, 0.9681], ["Lu", 0.4943, 0.01, 0.9525], ["O", 0.1433, 0.6562, 0.5958], ["O", 0.4121, 0.8775, 0.6736], ["O", 0.9879, 0.4251, 0.4898], ["Lu", 0.0743, 0.0157, 0.6189], ["Lu", 0.9757, 0.2344, 0.5291], ["Lu", 0.1095, 0.5706, 0.9108], ["O", 0.5631, 0.1013, 0.6441], ["O", 0.9421, 0.5138, 0.8861], ["Lu", 0.4326, 0.5346, 0.6984], ["O", 0.8425, 0.5246, 0.7449], ["O", 0.703, 0.5509, 0.8314], ["Lu", 0.8051, 0.8037, 0.5585], ["O", 0.5055, 0.9882, 0.8855], ["O", 0.6641, 0.9517, 0.6979], ["O", 0.2672, 0.8035, 0.5027], ["O", 0.2399, 0.4477, 0.8705], ["O", 0.5133, 0.2486, 0.5755], ["Lu", 0.9105, 0.8007, 0.7334], ["Lu", 0.6318, 0.6045, 0.8922], ["Lu", 0.0656, 0.5318, 0.5481], ["O", 0.0326, 0.2352, 0.883], ["O", 0.0325, 0.0316, 0.5039], ["O", 0.8014, 0.2339, 0.678], ["Lu", 0.603, 0.8029, 0.6498]]}, "definitions": "The barrier for holes is the channel's valence edge less the insulator's, and that for electrons is the insulator's conduction edge less the channel's. By our own rule, the glass's valence edge passes over one filled level for every 20 anions, which in oxides usually puts it 0.2 to 0.7 eV under the highest, and with nitrogen can put it further. Its conduction edge passes over up to as many empty levels that are spread over fewer than ten atoms.", "run_times": ["r²SCAN and HSE06 on the channel's crystal in our DFT code (8 atoms): 26 s on 16 vCPUs (Intel Xeon).", "melt, quench and vibrations of the glass with PET-MAD, 6 runs (100 atoms): 776 to 1,995 s each on 4 vCPUs (AMD EPYC, Intel Xeon).", "r²SCAN relaxation of the glass in our DFT code, 6 runs (100 atoms): 135 to 831 s each on 16 vCPUs (AMD EPYC).", "levels of the glass in our DFT code, once with HSE06 and twice with dielectric-dependent PBE0, 6 runs (100 atoms): 531 to 915 s each on 16 vCPUs (AMD EPYC, Intel Xeon).", "melt and quench of the insulator on the channel with PET-MAD, 10 runs (214 atoms): 497 to 2,232 s each on 16 vCPUs (AMD EPYC, Intel Xeon).", "r²SCAN relaxation of the stack in our DFT code, 10 runs (214 atoms): 142 to 406 s each on 16 vCPUs (Intel Xeon)."]}